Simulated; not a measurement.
{"formula": "Na2Mn2GeS6", "space_group": "C2/m", "property": "refractive index and optical absorption", "method": {"name": "r²SCAN by independent particles, moved to HSE06's gap, without excitons, local fields, phonons or spin–orbit coupling", "program": "dft", "known_error": "We have no test on magnets, and in our tests on 54 other crystals with direct gaps over 1.2 eV, it missed the refractive index measured below the gap by 3% on average."}, "notes": ["In a magnet one shift for all transitions is crude, and those within an ion's own shell, which colour many such crystals, are missing.", "The onsets share the error of HSE06's gap. In our tests on 44 magnetic insulators of 3d metals, HSE06 missed the measured gap, mostly an edge of absorption, by 0.7 eV on average, and was usually too wide.", "The remaining notes are on the crystal's structure and ground state.", "r²SCAN can choose the wrong magnetic order, or give one to a crystal that really has none."], "caution": "The crystal's structure or ground state is in some doubt; see the notes after the results.", "values": {"refractive_index_at_long_wavelengths": 2.66, "electronic_permittivity": 7.1, "refractive_index_at_589_nm": 2.75, "refractive_index_at_589_nm_by_polarisation": {"at 30° from c": 2.24, "at 49° from a": 2.73, "along b": 3.21}, "birefringence_at_long_wavelengths": 0.64, "birefringence_at_589_nm": 0.968, "abbe_number": null, "onset_of_direct_absorption_at_1_per_μm_eV": 1.83, "onset_above_band_gap_eV": 0.02, "onset_of_direct_absorption_at_10_per_μm_eV": 1.95, "direct_absorption_at_589_nm_per_μm": 9.5, "efficiency_of_an_ideal_solar_cell_0.5_μm_thick_by_direct_absorption_percent": 26.0}, "structure": {"cell": {"a": 6.451, "b": 10.248, "c": 7.087, "beta": 109.07}, "sites": [["Na", "4g", 0, 0.1739, 0], ["Mn", "4h", 0, 0.3342, 0.5], ["Ge", "2c", 0, 0, 0.5], ["S", "4i", 0.2676, 0, 0.3084], ["S", "8j", 0.208, 0.1677, 0.7033]], "relaxed_in": "r²SCAN", "starting_structure": "a calculated one from the Alexandria database"}, "ground_state": {"method": "r²SCAN", "program": "dft", "energy_above_hull_meV_per_atom": 57, "magnetic_order": "antiferromagnetic"}, "notes_on_the_results": {"notes": ["Every transition is moved up by 0.81 eV, which makes the least direct gap 1.83 eV, as in HSE06. That is also its band gap, to within 0.02 eV.", "The transition across r²SCAN's least direct gap is weak: its Kane energy 2|p|²/m is 0.10 eV, as a mean over polarisations. The first transition at that point whose mean Kane energy is 1 eV or more lies 1.22 eV higher.", "Some polarisation reaches 1 per μm at 1.83 eV, and at 1.92 eV all of them do, a spread of 0.08 eV. The first polarisation lies nearly perpendicular to the bc plane and the last nearly perpendicular to the ab plane, 81° apart.", "Up to 9 eV, the mean ε₂, smoothed by 0.1 eV, has peaks of 3.1 at 2.0 eV, 7.9 at 3.3 eV, 7.0 at 4.8 eV and 7.2 at 6.8 eV.", "Light of 589 nm lies above the direct gap, so the index there is the real part of a complex one, which we haven't tested and which can change fast with the wavelength. The mean index doesn't rise from 656 nm to 486, where it is 3.33 and 2.94, so it has no Abbe number.", "Sunlight (AM1.5G) offers 19.2 mA/cm² above the band gap of 1.82 eV, of which a film 500 nm thick on a mirror, with no reflection at its front, absorbs 18.6. With only the radiative loss of a perfect absorber with that gap, a film's efficiency would be 26.0%.", "The remaining notes are on the crystal's structure and ground state.", "Without a U, the gap in r²SCAN of a compound with moments on an open d shell can be several times too narrow."]}, "run_times": {"this_property": ["HSE06 single point with band energies (22 atoms, 24 k-points, bands at 5 k-points, spin-polarised): 1.7 min on 16 vCPUs (Intel Xeon).", "r²SCAN single point with independent-particle optics (22 atoms, 96 k-points, 203 bands, k·p interpolation between the k-points, spin-polarised): 2.8 min on 16 vCPUs (Intel Xeon).", "r²SCAN single point with independent-particle optics (22 atoms, 96 k-points, 1 k-point for the optics, 51 empty bands, spin-polarised): 98 s on 16 vCPUs (Intel Xeon).", "Together these used 98 vCPU-minutes."]}}